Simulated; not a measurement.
{"film": "amorphous In₂O₃", "defect": "one Cl in place of an O", "series": "Cl atoms in place of O in amorphous In₂O₃, from site to site", "method": "Plane-wave PAW DFT in our DFT code, at the one k-point (¼, ¼, ¼) and at the film's own fixed lattice. r²SCAN found the structures, with the middle of a smooth cutoff at 330 eV in the searches and then at 540 eV. HSE06, DD-PBE0 and HISS are single points at those structures, at 510 eV. DD-PBE0 has 1/ε∞ = 0.243 of exact exchange, by the film's calculated ε∞, and HISS is a double range-separated hybrid. An even number of electrons was relaxed without spin, and then tested for a lower magnetic state in r²SCAN, but not in the hybrids. \"HSE06, relaxed\" is no single point, but has each structure converged again in HSE06. At each charge DFT relaxed starting structures about the site. Where a first round of those gave a form of the wanted sort, with an even number of electrons, a learned potential proposed more. The lowest form of that sort was taken, which needn't be the lowest in the cell. Where hops were searched, it then settled, step by step, into any lower minimum that it reaches with its charge kept, either over less than 0.2 eV or, if that minimum is no hop away, by a way no higher than its lowest hop. The film wasn't annealed about it. At +1 it's the ion Cl⁻ at the chosen O's site, or within 2.5 Å of it. At −1, r²SCAN searched for a form that traps two further electrons on metals, of which one lies within 4.2 Å of that site or of the ion. Where there is none, or the level (+1/−1) lies over the conduction edge, it's a shallow donor as far as this search shows, and any such trap is at most metastable. Its starts had the ion at or beside its site, so that form and level are for an ion that has had no time to diffuse away. Parting into a neutral vacancy and a distant ion is often lower, and is estimated apart, where both were calculated. That adds the vacancy's formation energy to that of the added ion that is its cell's lowest in r²SCAN, with no interaction or barrier. Charge 0 wasn't searched, since all three traps of one electron that we tested gave it to the band in a larger cell. A formation energy has the Fermi level at the same method's conduction edge, counts Cl from ½Cl₂ and O from ½O₂ at rest, and has Kumagai and Oba's correction for a charge's images. A level (q/q′) is the Fermi level at which those charges' lowest forms tie. Unless they say otherwise, levels are counted from the same method's conduction edge in the perfect cell, with its atoms at rest, so a positive one is in the band. The valence edge is that cell's highest filled level, and a level under it means that the holes would rather be in the band. Two charges' forms may lie at different places, and what is calculated from both then includes the energy of that move. The edges are from a 2×2×2 mesh through Γ. Electrons that spread over more than a quarter of the atoms are the band's, and give no value. Atoms' charges and spins, lengths and harmonic wavenumbers are r²SCAN's, the last with all but the defect's own atoms held. A free energy adds the ideal gases, those atoms' modes and an O₂'s spin states, less the chosen O's three modes for each O of the film that those atoms include or replace, and no other change in the film's vibrations or edges. To see whether the glass itself had relaxed, each of r²SCAN's forms was undone and relaxed, which can miss a gain. A form one hop away wasn't, and may include one. It's the end of a hop that was recorded, and others may end lower. In, Ga and Zn count as bonded to O, F or N within 2.65, 2.35 and 2.5 Å, and to Cl within 0.35 more. Two anions are bonded within 2.1 Å, or 2.3 with Cl. A metal's count of O leaves out an added O₂. Its bond to O is broken or made if it passes that length by 0.15 Å on both sides. Coordinates are in Å from the middle of the defect's anions, or from the O that has most of a lone hole, as are a form's distances to the chosen site and to other forms. The film's change leaves out any atom that is added or taken out, with its bonds.", "film's_making": "The film is modelled by 7 cubic, periodic and stoichiometric cells of 180 atoms, with no surface and no hydrogen of their own. A learned potential cooled each from a melt, at 30 K/ps from 1,900 to 700 K, at no pressure. Most compositions were cooled more slowly, but those like this one then tend to crystallise. 5 more of this film's cells were dropped for beginning to crystallise. r²SCAN relaxed the cells to zero pressure, though a cube keeps a shear stress of about 1 GPa, and aged them: it put a vacancy (neutral, and +2) or a proton at each O, or a hydride beside each metal atom, relaxed, undid that and relaxed again, and kept any form that was over 0.04 eV lower with no O–O or metal–metal bond. A wider search can still find lower ones. A sputtered or ALD film isn't made so, and its structure may differ.", "known_errors": "At 30 sites of ten such defects in three compositions, r²SCAN's search was repeated with up to twice the starts and other random shakes. Of their 55 forms, 51 kept their energy within 0.05 eV. The other four differed by 0.3 to 0.5 eV (20 to 35% of r²SCAN's mean gap), two each way, so a search can miss a lower form. The two that fell were among the five traps beside F or Cl, so the level (+1/−1) may well be too high, there by 0.15 eV. In cells four times as large, relaxed again in r²SCAN at the lower cutoff and with no new search, 55 formation energies moved by 0.13 eV, and 39 levels by 0.12 (root mean squares; both about 9% of that gap). Those of charged added O, of two holes and of two trapped electrons moved by up to 0.5. At the same structures, 16 r²SCAN levels differed in VASP by 0.04 eV, and 47 formation energies by 0.08 (root mean squares; 3 and 6% of that gap). At 15 sites this defect's formation energy at +1 was higher there, by 0.13 eV (9%) on average, for a reason that we haven't traced. From each method's conduction edge, 27 two-electron levels of added O, and of N, F or Cl in an O's place, lay on average 0.60 eV higher in r²SCAN than in the RPA with G₀W₀'s edge, and 0.42 higher in HSE06 (20 and 14% of G₀W₀'s gap). DD-PBE0's and HISS's differed from the RPA's by 2 and 4% of it (root mean squares).", "lab_check": "No energy or level of this defect in an amorphous film was compared with a measurement, so those and their trends with composition are unchecked. In crystals, the enthalpies of making ZnCl₂, GaCl₃ and InCl₃ from their metals' oxides and Cl₂, with O₂ given off, were compared with measured ones, at 298 K and with r²SCAN's harmonic modes. HSE06's were 0.06 eV off for each Cl (a root mean square; 25% of these small enthalpies), within our bar of 0.2 eV, r²SCAN's 28%, DD-PBE0's 24% and HISS's 9%. HSE06's changes between metals were off by 12% of the measured changes, within our bar of 50%. None has dispersion, which would lower these open crystals, so errors may cancel there. HSE06's gap of amorphous InGaZnO₄ is 21% under measured ones, and DD-PBE0's and HISS's are 8 to 9% over.", "cell": {"atoms": "In72 O108", "side_Å": 13.44, "film's_density_g/cm³": 6.77}, "site": "cell 4, site 148 (In4), an O that was chosen at random, apart from its cell's others", "that_O_in_the_perfect_film": {"its_metals_(and_how_many_O_each_has)": "In at 2.05 Å (6 O), In at 2.11 Å (6 O), In at 2.20 Å (6 O), In at 2.23 Å (6 O)", "Bader_charge_e": -1.3, "electron's_potential_energy_over_the_mean_at_O_eV": -0.08, "atoms_within_3.5_Å_of_it_xyz": "O 0.00 0.00 0.00; In 1.43 -1.24 -0.79; In -0.40 1.10 1.76; In 0.28 1.75 -1.31; In -1.76 -0.86 -1.06; O 0.96 0.12 -2.59; O -1.74 0.99 -1.98; O -0.53 2.75 0.36; O -2.44 0.77 1.29; O -0.33 -2.54 -1.48; O -2.19 -2.12 0.54; O 1.33 -2.92 0.52; O -0.01 -0.23 3.28; O 2.20 2.39 -0.76; O 1.40 2.12 2.37"}, "cell's_gap_eV": {"r²SCAN": 0.99, "HSE06": 1.93, "DD-PBE0": 2.55, "HISS": 2.83, "HSE06, relaxed": 2.04}, "calculated_static_permittivity_in_the_correction": 15.9, "charges": [{"charge": "+1", "starting_structures": "23", "it_is": "a chloride ion", "its_anions": [{"atom": "Cl", "its_metals_(and_how_many_O_each_has)": "In at 2.38 Å (5 O), In at 2.45 Å (5 O), In at 2.81 Å (5 O), In at 2.82 Å (5 O)", "Bader_charge_e": -0.65}], "from_the_chosen_site_Å": 0.68, "film's_change": {"furthest_move": "In by 0.52 Å", "move_over_0.5_Å": "1 In", "bonds_broken": "1 In–O", "bonds_made": "1 In–O"}, "atoms_within_3.5_Å_xyz": "Cl 0.00 0.00 0.00; In 1.39 -1.05 -1.62; In -0.70 1.73 1.59; In 0.19 2.14 -1.81; In -2.09 -0.61 -1.78; O -0.15 0.27 2.94; O -2.61 1.11 0.87; O -2.35 -1.81 -0.09; O 1.30 -2.70 -0.22; O -0.49 -2.14 -2.10; O -0.85 2.98 -0.17; O 2.72 -0.30 1.54; O 0.88 0.47 -3.07; O -1.73 1.29 -2.43; O 1.26 2.55 1.88; In -0.75 -3.37 -0.21", "its_own_atoms'_wavenumbers_cm⁻¹": [392, 166, 157], "formation_energy_eV": {"r²SCAN": 1.9, "HSE06": 2.02, "DD-PBE0": 2.3, "HISS": 2.42, "HSE06, relaxed": 2.06}, "of_which_the_images'_correction_in_r²SCAN_eV": 0.08, "to_add_for_a_free_energy_eV": {"against": "1 bar of Cl₂ and 0.2 bar of O₂", "100 °C": -0.04, "250 °C": -0.07}}, {"charge": "−1", "starting_structures": "42, of which 28 shared their charge with a band, or had no bond to hold it and 2 trapped their charge on other atoms", "it_is": "a chloride ion, with two electrons trapped near it", "its_anions": [{"atom": "Cl", "its_metals_(and_how_many_O_each_has)": "In at 2.48 Å (6 O), In at 2.53 Å (5 O), In at 2.85 Å (4 O)", "Bader_charge_e": -0.67}], "trapped_electrons": {"of_the_highest_filled_level": "In with 4 O has 17% (and gains 0.56 e), In with 5 O has 16% (and gains 0.53 e)", "closest_of_those_metals": "In–In at 3.17 Å, against 3.92 in the perfect film"}, "from_the_chosen_site_Å": 3.2, "film's_change": {"furthest_move": "O by 0.54 Å", "move_over_0.5_Å": "1 O and 1 In", "bonds_broken": "1 In–O", "bonds_made": "2 In–O"}, "atoms_within_3.5_Å_xyz": "Cl 0.00 0.00 0.00; In -0.27 -1.57 -1.90; In -1.07 1.00 2.06; O 0.31 2.43 1.25; O -1.99 0.08 -1.91; In 2.79 -0.55 -0.17; O 2.12 -0.89 1.69; O 1.87 -0.88 -1.99; O -0.14 -2.98 -0.23; In 0.24 2.92 -0.80; In 0.80 -2.46 1.69; O -0.88 -1.19 2.78; O -2.95 0.43 1.13; O 3.08 1.49 -0.18", "its_own_atoms'_wavenumbers_cm⁻¹": [330, 211, 157], "trapped_electrons'_Kohn–Sham_level_from_the_conduction_edge_eV": {"r²SCAN": -0.1, "HSE06": -0.57, "DD-PBE0": -1.16, "HISS": -1.06, "HSE06, relaxed": -0.71}, "formation_energy_eV": {"r²SCAN": 4.09, "HSE06": 4.0, "DD-PBE0": 3.72, "HISS": 3.9, "HSE06, relaxed": 3.94}, "of_which_the_images'_correction_in_r²SCAN_eV": 0.08, "to_add_for_a_free_energy_eV": {"against": "1 bar of Cl₂ and 0.2 bar of O₂", "100 °C": -0.04}}], "between_the_charges'_forms_in_r²SCAN_Å": {"+1 and −1": 2.6}, "levels_from_the_conduction_edge_eV": {"(+1/−1)": {"r²SCAN": 1.1, "HSE06": 0.99, "DD-PBE0": 0.71, "HISS": 0.74, "HSE06, relaxed": 0.94}}, "stablest_of_these_charges_at_the_conduction_edge,_before_any_hop": {"r²SCAN": "+1", "HSE06": "+1", "DD-PBE0": "+1", "HISS": "+1", "HSE06, relaxed": "+1"}, "those_methods_agree_on_it": true, "formation_energy_of_this_site's_bare_vacancy,_before_any_settling_elsewhere,_by_charge_eV": {"+2": {"r²SCAN": 3.05, "HSE06": 3.06, "DD-PBE0": 3.63, "HISS": 4.15, "HSE06, relaxed": 3.14}, "0": {"r²SCAN": 3.57, "HSE06": 3.32, "DD-PBE0": 3.33, "HISS": 3.79, "HSE06, relaxed": 3.32}}, "energy_of_filling_it_from_½Cl₂,_with_electrons_at_the_conduction_edge_eV": {"from charge 0 to +1": {"r²SCAN": -1.67, "HSE06": -1.3, "DD-PBE0": -1.03, "HISS": -1.37, "HSE06, relaxed": -1.27}, "from charge +2 to +1": {"r²SCAN": -1.15, "HSE06": -1.04, "DD-PBE0": -1.33, "HISS": -1.73, "HSE06, relaxed": -1.08}}, "if_it_parts_into_that_vacancy_and_a_distant_ion": {"added_ions_compared_in_this_cell": 1, "formation_energy_of_the_lowest_at_−1_eV": {"r²SCAN": -0.21, "HSE06": -0.02, "DD-PBE0": -0.3, "HISS": -0.66, "HSE06, relaxed": -0.05}, "its_sum_with_the_neutral_vacancy's_eV": {"r²SCAN": 3.36, "HSE06": 3.3, "DD-PBE0": 3.03, "HISS": 3.12, "HSE06, relaxed": 3.27}, "that_sum_over_the_searched_form_at_−1_eV": {"r²SCAN": -0.73, "HSE06": -0.7, "DD-PBE0": -0.7, "HISS": -0.77, "HSE06, relaxed": -0.67}, "level_(+1/−1)_with_that_sum,_from_the_conduction_edge_eV": {"r²SCAN": 0.73, "HSE06": 0.64, "DD-PBE0": 0.36, "HISS": 0.35, "HSE06, relaxed": 0.61}}, "notes": ["At charge −1 the ion lies 3.2 Å from its site, so that form may be better seen as an added ion near a neutral vacancy.", "At charge −1, in r²SCAN, the highest filled level lies over the conduction edge or within 0.3 eV of it, so in a larger cell the band may take its electrons.", "In r²SCAN, HSE06, DD-PBE0, HISS and relaxed HSE06 it's a shallow donor here, unless the ion can leave its site behind, and this form at −1 is at most metastable."], "note_on_the_runs": "A run of rough relaxations has up to four, with the time of all and the steps of the longest.", "run_times": ["rough r²SCAN relaxations of a search, in our DFT code, 28 runs (180 atoms): 97 to 2,895 s each on 4 vCPUs (AMD EPYC, Intel Xeon).", "relaxations with a learned potential, and not DFT (180 atoms): 11 s on one shared H100.", "r²SCAN relaxation and single point, in our DFT code, 2 runs (180 atoms): 213 to 216 s each on 8 vCPUs (AMD EPYC).", "single points in HSE06, DD-PBE0, HISS, with the search for lower states, in our DFT code, 2 runs (180 atoms): 969 to 1,876 s each on 16 vCPUs (AMD EPYC, Intel Xeon).", "HSE06 relaxation and single point, in our DFT code, 2 runs (180 atoms): 476 to 1,315 s each on 16 vCPUs (AMD EPYC, Intel Xeon).", "r²SCAN force constants by finite differences, in our DFT code, 3 runs (180 atoms): 325 to 749 s each on 8 vCPUs (AMD EPYC, Intel Xeon).", "the molecule Cl₂ in each method, with its modes, in our DFT code (2 atoms): 307 s on 8 vCPUs (Intel Xeon).", "the molecule O₂ in each method, in our DFT code (2 atoms): 53 s on one H200.", "rough r²SCAN relaxations of a search, in our DFT code (180 atoms): 16 s on one H200.", "r²SCAN relaxation and single point, in our DFT code (180 atoms): 17 s on one H200.", "single points in HSE06, DD-PBE0, HISS, with the search for lower states, in our DFT code (180 atoms): 40 s on one H200.", "HSE06 relaxation and single point, in our DFT code (180 atoms): 30 s on one H200.", "single points in r²SCAN, HSE06, DD-PBE0, HISS, with the search for lower states, in our DFT code (180 atoms): 139 s on one H200.", "single points in HSE06, with the search for lower states, in our DFT code (180 atoms): 42 s on one H200."]}